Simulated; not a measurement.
{"formula": "Sr2Ni5Zn12", "space_group": "R-3m", "property": "orbital make-up of the electronic states", "method": {"name": "r²SCAN, with Löwdin's projections of the states", "program": "our DFT code", "known_error": "In our tests on 61 crystals, our DFT code and VASP agreed within 0.05 eV on a centre and 1 point on a share nine times in ten, but another choice of orbitals often changes a share by 10 to 60% of itself, and typically moves a centre by 0.1 eV, or by 0.3 for an early metal's d and 0.7 for a metal's p."}, "notes": ["Our DFT code projects the states on free atoms' orbitals, made orthogonal by Löwdin's method, and our own script averages over energy, so counts and shares are approximate.", "A shell's centre is the mean energy of the middle 80% of its filled states, over all its element's atoms, and its marks are the means around their 10% and 90% points. Its count includes its share of the bonds, so a formally empty shell has one too.", "In our tests against measurement (in arXiv:1505.05245 and arXiv:2007.11150), r²SCAN put the d states of Zn and Cd 1.6 to 3.2 eV too high.", "Energies are from the Fermi level, and states are counted down to −12 eV, or −17 for Zn 3d. A shell may have gaps between its marks, so its centre is a mean and needn't be a level. Weight in a distant band can pull a mark far out, and the centre too.", "Densities of states are of both spins, and are converged to about 5%, except beside narrow peaks and in dips. Those at the Fermi level are averaged over about 0.1 eV, so beside a steep edge they take in its tail.", "The empty d shell of Sr is projected on for the shares, and not for the counts.", "The d shell of Sr is wide enough to take in part of the neighbours' states, so its weight at the Fermi level can be too high."], "caution": "Some of these results are doubtful; see the notes after them.", "values": {"filled_shells": {"Ni 3d": {"electrons_per_atom": 9.1, "centre_eV": -1.68, "lower_mark_eV": -2.9, "upper_mark_eV": -0.6}, "Zn 3d": {"electrons_per_atom": 10.0, "centre_eV": -7.51, "lower_mark_eV": -8.1, "upper_mark_eV": -7.0}}, "states_at_the_fermi_level_per_eV_per_atom": 0.47, "mean_states_per_eV_per_atom_in_ranges_from_the_fermi_level": {"−1.5 to 0 eV": 0.83, "−0.3 to 0 eV": 0.56, "0 to 0.3 eV": 0.45, "0 to 1.5 eV": 0.39}, "shares_at_the_fermi_level_percent": {"Ni 3d": 38, "Sr 4d": 16, "Zn 3d": 1, "the rest": 44}, "states_at_the_fermi_level_per_eV_per_atom_of_its_element": {"Sr 4d": 0.73, "Ni 3d": 0.68, "Zn 3d": 0.01}}, "structure": {"cell": {"a": 8.916, "c": 12.621}, "sites": [["Sr", "6c", 0, 0, 0.345], ["Ni", "6c", 0, 0, 0.0978], ["Ni", "9d", 0.5, 0, 0.5], ["Zn", "18f", 0.2794, 0, 0], ["Zn", "18h", 0.1525, 0.8475, 0.1815]], "relaxed_in": "r²SCAN", "starting_structure": "a calculated one from the Alexandria database"}, "ground_state": {"method": "r²SCAN", "program": "our DFT code", "energy_above_hull_meV_per_atom": 42, "magnetic_order": "none"}, "notes_on_the_results": {"notes": ["Within 1.5 eV of the Fermi level the density of states, per eV and atom and averaged over about 0.1 eV, is highest (1.26) at −0.75 eV. It stays above half of that from −2.53 to −0.28 eV, which reaches beyond those 1.5 eV. Within 1.5 eV of the Fermi level it is lowest (0.28) at +0.70 eV.", "The rest of the states lies in shells that aren't named, such as most elements' outer s, or in no orbital, as between the atoms. At the Fermi level it is so large that the named shells are a poor description. Most metals' empty p shells aren't projected on, so their neighbours' counts and shares take in part of that weight."]}, "run_times": {"this_property": ["Our DFT code, r²SCAN single point with density of states, 2 runs (19 atoms, 6×6×6 k-mesh, 10×10×10 k-mesh for the density of states): 53 to 55 s each on 16 vCPUs.", "Of these, the runs added for the analysis of the shells (methods run: r²SCAN) used 15 vCPU-minutes.", "Of these, the runs added for the analysis of the Fermi level (methods run: r²SCAN) used 14 vCPU-minutes.", "A calculation may also rest on runs that weren't added for it."]}}